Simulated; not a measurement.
{"formula": "La2Pt4CuP3", "space_group": "P-4m2", "property": "optical response and colour of a metal", "method": {"name": "r²SCAN", "program": "dft", "known_error": "In our tests on 21 metals, its reflectance near 633 nm missed the measured one by 4 percentage points in the median, but by 19 to 28 in copper, TiN and AuAl₂, and in an earlier test by 38 in VN."}, "notes": ["The spectrum is that of independent particles, without local fields or spin–orbit coupling. The free electrons' damping isn't calculated, but taken as 0.1 eV. The transitions between bands are smeared by 0.1 eV, and their lifetimes, which would smooth peaks and dips, are left out.", "A reflectance is a flat surface's at normal incidence, and the colour is that of its mirror reflection in daylight. They and ε are means over polarisations. The film is free-standing and has that mean ε, and the sunlight is AM1.5G. The sphere is far smaller than the wavelength, and a value for a range is a mean over photon energy.", "r²SCAN misplaces the f levels of La, so the transitions from or to them are unreliable.", "The lowest plasmon is taken as the first energy at which ε₁ rises through zero with an ε₂ under 2, or under 5 if that zero is sharp. The strongest peak of energy loss can lie far higher. Over 8 eV ε₁ often grazes zero, so the plasmon can be many eV wide, and another zero could have counted. Its energy hasn't been tested against measurement."], "values": {"unscreened_plasma_energy_of_free_electrons_eV": 3.56, "least_unscreened_plasma_energy_over_polarisations_eV": 2.03, "polarisation_of_plasmon_and_onset": "across c", "lowest_plasmon_eV": 13.96, "interband_onset_eV": null, "reflectance_percent": {"450 nm": 42, "550 nm": 45, "633 nm": 45, "650 nm": 45}, "permittivity_at_633_nm": {"ε1": 7.3, "ε2": 16}, "interband_ε2": {"0.5 eV": 57, "0.75 eV": 26, "1 eV": 15, "1.25 eV": 20, "1.5 eV": 13, "2 eV": 16, "3 eV": 13, "5 eV": 8.3}, "colour_CIELAB": {"L*": 73, "a*": 1, "b*": 3, "C*": 3}, "sunlight_absorbed_by_an_opaque_piece_percent": 51, "daylight_through_a_10_nm_film_percent": 29, "width_of_hyperbolic_range_eV": 0.0, "absorption_of_a_small_sphere_in_water_um2_per_um3": {"400 to 700 nm": 14, "700 to 1350 nm": 7.8}, "mean_interband_ε2_from_800_to_2500_nm": 23}, "structure": {"cell": {"a": 4.313, "c": 9.632}, "sites": [["La", "2g", 0, 0.5, 0.252], ["Pt", "1a", 0, 0, 0], ["Pt", "1b", 0.5, 0.5, 0], ["Pt", "2g", 0, 0.5, 0.6223], ["Cu", "1c", 0.5, 0.5, 0.5], ["P", "1d", 0, 0, 0.5], ["P", "2g", 0, 0.5, 0.8688]], "relaxed_in": "r²SCAN", "starting_structure": "a calculated one from the Alexandria database"}, "ground_state": {"method": "r²SCAN", "program": "dft", "energy_above_hull_meV_per_atom": 99, "magnetic_order": "none"}, "notes_on_the_results": {"notes": ["The free electrons' plasma energy is 3.56 eV (4.1 across c and 2.0 along c). The plasmon is given for light polarised across c, where the crystal conducts best. That polarisation's ε₁ first rises through zero at 1.10 eV, but with an ε₂ of 15 that is too damped to count as a plasmon. The lowest zero that is sharp, or has little loss, is the plasmon at 13.96 eV.", "Up to 8 eV, the mean ε₂ of the transitions between bands has a local peak of 16 at 2.1 eV. For light polarised across c, the ε₂ of the transitions between bands is already over 1 at 0.3 eV, the lowest energy that is looked at, so no onset is given. A clear window, in which it stays under 1 just above the plasmon, is looked for only where the plasmon lies under 5 eV.", "At 633 nm, depending on the polarisation, it reflects 45% across c and 47% along c, a contrast of 2 points.", "Between 0.5 and 5 eV, a small sphere of it in water absorbs with its most prominent peak at 1.48 eV, where its cross-section for each volume is 10 μm² per μm³ and ε is 2.4 + 11i for the polarisation that absorbs most. By 5 eV that cross-section has risen further, to 48. The sphere's plasmon needs ε₁ near −3.5 and a small ε₂.", "From 7.12 eV to 7.64 eV, ε₁ is negative for one polarisation and positive for another, and that is the widest of several such stretches. But to count as hyperbolic it has to be larger in size than ε₂ in both, and no such range is 0.05 eV wide. Within that stretch it comes nearest at 7.32 eV, where ε is −0.30 + 7.7i across c and 0.31 + 7.6i along c."]}, "run_times": {"this_property": ["r²SCAN single point with independent-particle optics (10 atoms, 300 k-points, 75-point k-mesh for the optics, 163 bands, k·p interpolation between the k-points): 2.2 min on 4 vCPUs (Intel Xeon)."]}}